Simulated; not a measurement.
{"material": "amorphous SiO₂/largely crystalline HfO₂ with an oxide layer of 75% La and 25% Lu", "family": "dipole layers between amorphous silica and largely crystalline hafnia", "design": {"dopant": "Lu", "codopant": "La", "share": 75}, "added_cations_1e14_per_cm2": {"La": 5.44, "Lu": 1.81}, "method": "Learned potentials made this structure. NEP89 quenched the two films, and PET-MAD relaxed them, and then, with every mass set to 25 u, melted the middle of the stack at 5000 K, held it at 3200 K for 4.5 ps, cooled it to 1400 K in 9 ps and then to 100 K, and relaxed it. r²SCAN at 500 eV (PAW, Γ point, dipole correction) then relaxed it for up to 12 steps, towards 0.12 eV/Å. Atoms tagged 0 stayed where the potentials put them, and those tagged 2 moved as one body. The undoped stacks' and crystalline oxides' values were calculated beforehand in the DFT code, with the same PAW files. A threshold shift is the vacuum step of a blank, which is the same stack with a layer of HfO₂, less this stack's.", "check_against_measurements": "This method missed its check: for six elements, differences between mean shifts were 0.32 V off, where 0.25 was allowed and predicting no change gives 0.44. That supports a large change's direction, and not its size. The other quantities are unchecked. No measured shift was compared for Lu.", "limits": "There is no silicon channel, gate metal or fixed charge, and the layer was put at the interface by hand. The potentials have no explicit long-range electrostatics. PET-MAD's energies favour large dipoles more than r²SCAN's do, so it probably exaggerates differences between layers. The slab's free faces can set its gap. The melt's height is fixed by an assumed volume for each oxide, which the added thickness mostly repeats.", "note": "This is one small glass. Its step scatters from glass to glass by 0.6 to 1.2 V, depending on the layer, so only the mean of many is a prediction. A state's shares are as the DFT code divides it among the atoms, and another division would give other shares.", "zero_of_the_shifts": "The blank only adds HfO₂ to HfO₂, which should shift nothing, yet its vacuum step lies 0.26 ± 0.05 V from that of the stack with no layer, for an unknown cause. So the zero of these shifts is unsure by about that much, and those from the blank were mostly more negative than the measured ones.", "threshold_shift_of_all_cells_V": {"mean": -0.518, "standard_error": 0.065, "cells": 128, "mean_from_the_stack_with_no_layer": -0.254}, "r2SCAN": {"vacuum_step_hafnia_less_silica_eV": -1.289, "slab_gap_eV": 3.94, "highest_filled_state_shares": {"Si": 0.02, "O": 0.9, "Hf": 0.0, "La": 0.01, "Lu": 0.07}, "lowest_empty_state_shares": {"Si": 0.0, "O": 0.4, "Hf": 0.6, "La": 0.0, "Lu": 0.0}, "threshold_shift_V": 0.328, "largest_force_left_eV_per_angstrom": 0.267, "dopants": {"La": {"effective_coordination_number": 5.43, "oxygen_bond_angstrom": 2.428, "share_of_its_oxygens_on_Si": 0.59, "share_of_its_oxygens_on_Hf": 0.37}, "Lu": {"effective_coordination_number": 4.8, "oxygen_bond_angstrom": 2.182, "share_of_its_oxygens_on_Si": 0.62, "share_of_its_oxygens_on_Hf": 0.38}}, "Si_O_Si_bridges": 40, "oxygens_on_one_Si": 16, "O_O_bonds": 0}, "structure_from_the_learned_potentials": {"cell_angstrom": [10.5, 10.5, 29.0], "elements": "Si O Si O O Si Si O Si O O O O Si O Si O O O O Si O Si O O Si Si Si O O O O Si O O Si O O O Si O O O Si O Si O O O O O O O Si Si O O O O O O O Si Si Si O Si O O Si O O Hf Hf Hf Hf Hf O O O Hf Hf O Hf Hf O O O O O O Hf O O O O O O Hf Hf O Hf O O O O O O Hf O O O Hf O Hf O Hf Hf O O O O O Hf O Hf O O O O O Hf Hf O Hf Hf O O O O O O O O La O La Lu La O O Lu O O O La O O O La O O La O", "tags": "11110010100100000000010111100001010100101010001010110011000111111111001122212222211122112112121211111212111212122212112122121212122112212111212211111111111111111111", "positions_angstrom": [[7.345, 4.816, 9.354], [3.944, 1.893, 9.935], [7.656, 1.644, 14.44], [2.622, 1.05, 12.033], [0.617, 8.298, 5.941], [5.634, 7.336, 8.621], [5.792, 4.214, 11.914], [6.863, 6.361, 9.071], [9.94, 8.811, 11.917], [8.092, 10.269, 8.017], [0.619, 5.64, 6.076], [4.879, 7.905, 9.924], [3.835, 1.949, 5.45], [0.667, 4.243, 6.906], [4.625, 6.351, 7.795], [8.202, 0.136, 6.422], [4.425, 3.103, 7.692], [7.179, 9.641, 5.61], [0.771, 4.534, 8.505], [8.822, 2.155, 8.651], [4.677, 1.736, 8.53], [6.384, 3.982, 10.376], [8.435, 2.931, 7.284], [2.482, 9.01, 9.813], [6.85, 4.99, 12.894], [4.824, 2.478, 14.191], [2.506, 1.923, 10.714], [1.352, 7.004, 6.536], [7.817, 1.752, 6.299], [5.42, 7.312, 5.449], [9.778, 3.491, 6.584], [0.012, 9.422, 10.537], [3.579, 0.453, 6.093], [6.253, 9.674, 12.399], [2.006, 3.444, 6.474], [3.294, 7.756, 10.413], [9.753, 10.49, 5.942], [1.272, 7.04, 8.17], [3.376, 7.698, 11.991], [5.799, 8.831, 6.015], [1.47, 1.056, 9.754], [2.869, 7.014, 5.988], [7.569, 0.156, 15.084], [7.788, 0.97, 9.065], [6.238, 1.427, 8.854], [0.658, 9.84, 6.438], [8.69, 5.077, 10.264], [2.009, 0.063, 5.884], [0.506, 6.098, 10.623], [0.725, 9.852, 8.047], [7.912, 0.384, 10.543], [8.849, 9.775, 12.677], [3.978, 0.544, 7.671], [3.627, 3.347, 6.296], [2.449, 7.578, 15.187], [0.557, 8.75, 13.07], [5.976, 8.555, 7.608], [4.214, 4.76, 5.697], [7.401, 4.099, 7.807], [6.345, 2.529, 14.891], [9.032, 7.44, 11.612], [2.047, 3.432, 10.993], [9.568, 5.878, 11.397], [1.332, 5.87, 9.262], [7.519, 0.088, 12.087], [4.64, 5.34, 11.786], [1.193, 9.987, 9.568], [3.324, 8.769, 14.521], [4.566, 9.791, 5.532], [4.319, 6.324, 6.192], [7.534, 1.521, 12.822], [2.806, 6.233, 9.902], [7.07, 4.196, 22.019], [9.658, 2.443, 23.118], [4.407, 9.446, 23.111], [0.096, 2.014, 15.955], [9.66, 9.443, 23.115], [8.511, 0.697, 23.543], [5.661, 5.944, 21.535], [2.939, 5.945, 21.73], [1.824, 4.196, 22.022], [5.497, 6.124, 19.407], [4.146, 2.53, 18.097], [0.331, 2.458, 19.367], [9.657, 5.942, 23.117], [5.701, 4.199, 23.494], [6.98, 9.506, 17.704], [3.799, 5.577, 18.621], [0.451, 7.698, 23.484], [4.295, 7.91, 19.433], [6.902, 0.639, 19.838], [1.824, 7.696, 22.014], [9.34, 8.771, 18.714], [8.509, 4.196, 23.546], [6.533, 6.077, 17.672], [0.45, 4.192, 23.492], [6.538, 4.235, 19.726], [0.957, 8.057, 15.659], [2.714, 7.43, 18.248], [3.053, 0.731, 18.298], [4.371, 0.64, 19.824], [7.073, 7.691, 22.016], [1.284, 5.972, 17.756], [2.937, 2.448, 21.734], [1.665, 0.794, 19.902], [0.832, 0.592, 14.774], [6.825, 7.747, 19.793], [0.412, 2.438, 21.536], [5.627, 2.295, 19.4], [8.191, 5.942, 21.724], [1.942, 9.41, 18.119], [5.658, 2.454, 21.534], [7.074, 0.696, 22.016], [2.936, 9.447, 21.722], [0.425, 9.554, 19.452], [5.7, 0.698, 23.483], [8.3, 0.667, 18.083], [5.576, 9.507, 19.297], [8.511, 7.689, 23.543], [7.027, 2.343, 17.932], [8.186, 2.448, 21.729], [3.26, 7.7, 23.541], [8.339, 4.709, 16.228], [4.407, 2.448, 23.12], [1.301, 7.599, 19.881], [1.821, 0.696, 22.016], [9.647, 0.752, 19.567], [3.26, 0.694, 23.542], [1.548, 4.114, 19.838], [0.409, 9.447, 21.53], [5.701, 7.696, 23.487], [8.014, 7.654, 17.758], [8.148, 4.175, 18.131], [3.26, 4.199, 23.551], [4.409, 5.946, 23.12], [0.268, 5.702, 19.467], [5.66, 9.442, 21.527], [9.075, 6.08, 18.459], [4.175, 3.793, 14.925], [5.944, 7.365, 14.531], [0.416, 5.941, 21.537], [1.546, 2.043, 17.621], [0.451, 0.691, 23.49], [8.183, 9.443, 21.734], [10.246, 5.798, 15.18], [8.674, 7.719, 15.895], [2.393, 5.206, 12.318], [2.267, 10.282, 13.516], [2.819, 4.196, 16.899], [5.097, 2.902, 12.613], [9.706, 0.195, 16.771], [9.812, 9.426, 15.039], [10.024, 5.314, 12.821], [2.15, 6.156, 14.458], [9.497, 2.592, 17.714], [6.32, 5.22, 15.223], [9.504, 4.029, 19.703], [4.473, 10.007, 17.541], [0.905, 3.811, 15.616], [5.461, 9.534, 15.382], [9.002, 2.385, 14.839], [3.448, 7.168, 16.437], [5.904, 7.376, 12.297], [4.165, 1.032, 14.465]]}, "structure_after_r2SCAN": {"cell_angstrom": [10.5, 10.5, 29.0], "elements": "Si O Si O O Si Si O Si O O O O Si O Si O O O O Si O Si O O Si Si Si O O O O Si O O Si O O O Si O O O Si O Si O O O O O O O Si Si O O O O O O O Si Si Si O Si O O Si O O Hf Hf Hf Hf Hf O O O Hf Hf O Hf Hf O O O O O O Hf O O O O O O Hf Hf O Hf O O O O O O Hf O O O Hf O Hf O Hf Hf O O O O O Hf O Hf O O O O O Hf Hf O Hf Hf O O O O O O O O La O La Lu La O O Lu O O O La O O O La O O La O", "tags": "11110010100100000000010111100001010100101010001010110011000111111111001122212222211122112112121211111212111212122212112122121212122112212111212211111111111111111111", "positions_angstrom": [[7.334, 4.804, 9.342], [3.931, 1.873, 9.925], [8.153, 1.659, 14.504], [3.072, 0.608, 12.051], [0.617, 8.298, 5.941], [5.634, 7.336, 8.621], [5.884, 4.294, 11.911], [6.863, 6.361, 9.071], [9.925, 8.575, 11.868], [8.092, 10.269, 8.017], [0.619, 5.64, 6.076], [4.887, 7.872, 9.939], [3.835, 1.949, 5.45], [0.667, 4.243, 6.906], [4.625, 6.351, 7.795], [8.202, 0.136, 6.422], [4.425, 3.103, 7.692], [7.179, 9.641, 5.61], [0.771, 4.534, 8.505], [8.822, 2.155, 8.651], [4.677, 1.736, 8.53], [6.351, 3.99, 10.346], [8.435, 2.931, 7.284], [2.514, 8.92, 9.686], [7.002, 5.172, 12.719], [5.392, 2.608, 14.356], [2.652, 1.633, 10.904], [1.352, 7.004, 6.536], [7.817, 1.752, 6.299], [5.42, 7.312, 5.449], [9.778, 3.491, 6.584], [0.048, 9.153, 10.496], [3.579, 0.453, 6.093], [6.399, 9.738, 12.513], [2.006, 3.444, 6.474], [3.302, 7.721, 10.385], [9.753, 10.49, 5.942], [1.272, 7.04, 8.17], [3.306, 7.811, 11.966], [5.799, 8.831, 6.015], [1.48, 0.869, 10.009], [2.869, 7.014, 5.988], [7.949, 0.25, 15.3], [7.788, 0.97, 9.065], [6.238, 1.427, 8.854], [0.658, 9.84, 6.438], [8.706, 4.966, 10.226], [2.009, 0.063, 5.884], [0.473, 6.027, 10.63], [0.725, 9.852, 8.047], [7.946, 0.388, 10.546], [8.98, 9.655, 12.618], [3.978, 0.544, 7.671], [3.627, 3.347, 6.296], [2.826, 7.346, 15.222], [0.542, 8.32, 12.995], [5.976, 8.555, 7.608], [4.214, 4.76, 5.697], [7.401, 4.099, 7.807], [6.981, 2.754, 14.87], [8.936, 7.276, 11.578], [2.128, 3.061, 11.408], [9.536, 5.727, 11.42], [1.299, 5.88, 9.264], [7.697, 0.081, 12.121], [4.66, 5.351, 11.805], [1.19, 9.86, 9.572], [3.622, 8.605, 14.558], [4.566, 9.791, 5.532], [4.319, 6.324, 6.192], [7.906, 1.463, 12.904], [2.786, 6.195, 9.919], [7.524, 3.888, 22.036], [10.111, 2.135, 23.134], [4.86, 9.137, 23.127], [0.65, 1.645, 15.875], [10.113, 9.134, 23.132], [8.964, 0.388, 23.56], [6.114, 5.636, 21.551], [3.393, 5.637, 21.747], [2.277, 3.888, 22.038], [5.937, 5.843, 19.422], [4.59, 2.239, 18.17], [0.782, 2.135, 19.346], [10.11, 5.633, 23.134], [6.155, 3.89, 23.511], [7.464, 9.22, 17.728], [4.211, 5.303, 18.698], [0.904, 7.39, 23.5], [4.757, 7.63, 19.45], [7.376, 0.348, 19.843], [2.277, 7.388, 22.03], [9.862, 8.4, 18.683], [8.963, 3.888, 23.562], [6.862, 5.923, 17.647], [0.904, 3.883, 23.508], [6.99, 3.942, 19.721], [1.309, 7.777, 15.656], [3.156, 7.116, 18.305], [3.52, 0.436, 18.351], [4.835, 0.334, 19.878], [7.526, 7.382, 22.032], [1.67, 5.668, 17.77], [3.39, 2.14, 21.75], [2.12, 0.501, 19.925], [1.168, 0.176, 14.618], [7.287, 7.457, 19.828], [0.866, 2.13, 21.552], [6.091, 1.997, 19.424], [8.645, 5.634, 21.74], [2.418, 9.101, 18.159], [6.111, 2.146, 21.551], [7.527, 0.388, 22.032], [3.39, 9.138, 21.739], [0.877, 9.25, 19.452], [6.153, 0.389, 23.499], [8.741, 0.382, 18.005], [6.048, 9.219, 19.318], [8.964, 7.38, 23.56], [7.464, 2.038, 17.931], [8.639, 2.139, 21.746], [3.714, 7.391, 23.557], [8.79, 4.498, 16.297], [4.861, 2.139, 23.137], [1.761, 7.278, 19.91], [2.274, 0.387, 22.033], [10.101, 0.433, 19.508], [3.714, 0.386, 23.558], [1.984, 3.804, 19.849], [0.862, 9.139, 21.547], [6.154, 7.388, 23.503], [8.441, 7.348, 17.804], [8.618, 3.817, 18.129], [3.713, 3.891, 23.568], [4.862, 5.638, 23.136], [0.682, 5.391, 19.486], [6.113, 9.133, 21.544], [9.422, 5.754, 18.589], [4.806, 3.927, 15.134], [6.306, 7.452, 14.491], [0.869, 5.633, 21.553], [2.006, 1.7, 17.604], [0.904, 0.382, 23.506], [8.636, 9.135, 21.75], [10.672, 5.439, 15.237], [9.023, 7.348, 15.908], [2.403, 5.061, 12.267], [2.363, 9.592, 13.18], [3.294, 3.897, 16.961], [5.402, 2.97, 12.739], [10.215, -0.118, 16.772], [10.17, 9.086, 15.086], [10.07, 5.184, 12.828], [2.526, 5.982, 14.388], [9.972, 2.288, 17.652], [6.841, 5.353, 15.227], [9.956, 3.673, 19.699], [4.947, 9.74, 17.587], [1.454, 3.479, 15.579], [5.808, 9.619, 15.359], [9.599, 2.252, 14.8], [3.801, 6.895, 16.452], [5.994, 7.425, 12.319], [4.816, 1.191, 14.788]]}, "run_times": ["melt and quench of 2 cells with the learned potential PET-MAD, 64 runs (164 atoms): 2,238 to 6,788 s each on 4 vCPUs (AMD EPYC, Intel Xeon).", "r²SCAN relaxation, 128 runs (164 atoms): 142 to 1,430 s each on 16 vCPUs (AMD EPYC, Intel Xeon).", "HSE06 single point, 4 runs (164 atoms): 454 to 847 s each on 16 vCPUs (AMD EPYC, Intel Xeon)."]}